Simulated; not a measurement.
{"formula": "Ca3Ga2N4", "space_group": "C2/m", "property": "orbital make-up of the electronic states", "method": {"name": "r²SCAN, with Löwdin's projections of the states", "program": "our DFT code", "known_error": "In our tests on 61 crystals, our DFT code and VASP agreed within 0.05 eV on a centre and 1 point on a share nine times in ten, but another choice of orbitals often changes a share by 10 to 60% of itself, and typically moves a centre by 0.1 eV, or by 0.3 for an early metal's d and 0.7 for a metal's p."}, "notes": ["Our DFT code projects the states on free atoms' orbitals, made orthogonal by Löwdin's method, and our own script averages over energy, so counts and shares are approximate.", "A shell's centre is the mean energy of the middle 80% of its filled states, over all its element's atoms, and its marks are the means around their 10% and 90% points. Its count includes its share of the bonds, so a formally empty shell has one too.", "What a shell has below the lowest energy that is counted, as in the 2s bands of N, O and F, is left out, so its count can be short.", "Energies are from the valence-band top, and states are counted down to −12 eV, or −17 for Ga 4s. A shell may have gaps between its marks, so its centre is a mean and needn't be a level. Weight in a distant band can pull a mark far out, and the centre too.", "The shares of the highest filled and the lowest empty state are means over any states that are degenerate with them. Those within 0.3 eV can differ, since a flatter band nearby can outweigh that state.", "The empty d shell of Ca is projected on for the shares, and not for the counts.", "The d shell of Ca is wide enough to take in part of the neighbours' states, so its weight in the filled states can be too high.", "The remaining notes are on the crystal's structure and ground state.", "The gap in r²SCAN is typically 20 to 30% too narrow, by our tests."], "caution": "Some of these results are doubtful; see the notes after them.", "structure": {"cell": {"a": 11.468, "b": 3.413, "c": 8.665, "beta": 130.07}, "sites": [["Ca", "2a", 0, 0, 0], ["Ca", "4i", 0.1781, 0, 0.7915], ["Ga", "4i", 0.3649, 0, 0.6429], ["N", "4i", 0.2401, 0, 0.3488], ["N", "4i", 0.4246, 0, 0.1304]], "relaxed_in": "r²SCAN", "starting_structure": "a calculated one from the Alexandria database"}, "values": {"filled_shells": {"Ga 4s": {"electrons_per_atom": 0.8, "centre_eV": -7.41, "lower_mark_eV": -15.2, "upper_mark_eV": -4.2}, "Ga 4p": {"electrons_per_atom": 1.0, "centre_eV": -3.06, "lower_mark_eV": -4.8, "upper_mark_eV": -1.7}, "N 2p": {"electrons_per_atom": 4.5, "centre_eV": -2.0, "lower_mark_eV": -4.8, "upper_mark_eV": -0.7}}, "shares_within_0.3_eV_of_the_valence_band_top_percent": {"N 2p": 88, "Ca 3d": 8, "Ga 4p": 1, "the rest": 3}, "shares_within_0.3_eV_of_the_conduction_band_bottom_percent": {"Ca 3d": 20, "N 2p": 15, "Ga 4s": 6, "Ga 4p": 3, "the rest": 57}, "shares_of_the_highest_filled_state_percent": {"N 2p": 92, "Ca 3d": 5, "the rest": 2}, "shares_of_the_lowest_empty_state_percent": {"Ca 3d": 17, "N 2p": 10, "Ga 4s": 6, "Ga 4p": 2, "the rest": 65}}, "ground_state": {"method": "r²SCAN", "program": "our DFT code", "energy_above_hull_meV_per_atom": 15, "magnetic_order": "none"}, "notes_on_the_results": {"notes": ["The rest of the states lies in shells that aren't named, such as most elements' outer s, or in no orbital, as between the atoms. At the conduction-band bottom it is so large that the named shells are a poor description. Most metals' empty p shells aren't projected on, so their neighbours' counts and shares take in part of that weight.", "The remaining notes are on the crystal's structure and ground state.", "The crystal lies 15 meV per atom above another structure of this formula, a measured one (COD 4323350) in space group C2/c."]}, "run_times": {"this_property": ["Our DFT code, r²SCAN single point with density of states, 2 runs (9 atoms, 8×8×8 k-mesh, 17×17×17 k-mesh for the density of states): 43 to 44 s each on 16 vCPUs (AMD EPYC).", "Of these, the runs added for the analysis of the shells (methods run: r²SCAN) used 12 vCPU-minutes.", "Of these, the runs added for the analysis of the band edges (methods run: r²SCAN) used 11 vCPU-minutes.", "A calculation may also rest on runs that weren't added for it."]}}